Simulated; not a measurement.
{"formula": "EuH2", "space_group": "Pnma", "property": "effective masses", "method": {"name": "r²SCAN without spin–orbit coupling or phonons, as the bare bands' conductivity masses, averaged over each edge's carriers at 300 K", "program": "The DFT code and BoltzTraP2 26.3.1", "known_error": "We have no test on magnets or on bands as narrow as its holes', whose masses depend strongly on the functional, and whose real carriers often hop as small polarons."}, "notes": ["A carrier's mass is the harmonic mean over directions.", "The distance to the next band is the least at one k-point, among the states within 0.1 eV of the edge.", "A density-of-states mass is that of one band with both spins which would hold as many carriers.", "Spin–orbit coupling on its heavy atoms can change the masses markedly.", "The moments are held in their order, which a real crystal may have lost at 300 K. Another order, even of nearly the same energy, can halve or double a heavy mass.", "r²SCAN puts europium's filled 4f states too high, so the holes here may be theirs where a real crystal's aren't.", "Coordinates of k are in the reciprocal axes of the conventional cell.", "The remaining notes are on the crystal's structure and ground state.", "r²SCAN can make the volume of a compound of divalent Eu 5% too small.", "r²SCAN puts europium's filled 4f states too high, so the real gap may be much wider than r²SCAN's.", "r²SCAN can choose the wrong magnetic order, or give one to a crystal that really has none."], "caution": "Some of these results are doubtful; see the notes after them.", "structure": {"cell": {"a": 6.109, "b": 3.709, "c": 7.076}, "sites": [["Eu", "4c", 0.2418, 0.25, 0.115], ["H", "4c", 0.3568, 0.25, 0.4309], ["H", "4c", 0.4687, 0.25, 0.82]], "relaxed_in": "r²SCAN", "starting_structure": "a measured one, of the deuterated compound, from the Crystallography Open Database"}, "values": {"electron_mass_mₑ": 0.87, "electron_masses_by_direction_mₑ": {"along b": 0.66, "along a": 0.86, "along c": 1.3}, "electron_density_of_states_mass_mₑ": 1.4, "effective_density_of_conduction_states_at_300_K_per_cm3": 4.4e+19, "conduction_bottom_at": "near k = (0.42, 0.36, 0)", "distance_to_the_next_conduction_band_of_its_spin_eV": 0.0, "distance_to_the_conduction_bottom_of_the_other_spin_eV": 0.48, "hole_mass_mₑ": 29, "hole_masses_by_direction_mₑ": {"along c": 20, "along a": 35, "along b": 36}, "hole_density_of_states_mass_mₑ": 30, "effective_density_of_valence_states_at_300_K_per_cm3": 4.1e+21, "valence_top_at": "near k = (0.07, 0.14, 0.28)", "distance_to_the_next_valence_band_of_its_spin_eV": 0.0, "distance_to_the_valence_top_of_the_other_spin_eV": 2.87}, "ground_state": {"method": "r²SCAN", "program": "dft", "energy_above_hull_meV_per_atom": 0, "magnetic_order": "ferromagnetic"}, "notes_on_the_results": {"notes": ["HSE06 puts the valence top at zone-boundary point k = (0.5, 0, 0), so the holes' masses may differ from these.", "The gap of these bands, 0.40 eV, is well under HSE06's, 1.74, so their edges may be other states than the real ones, or have other shapes.", "The remaining notes are on the crystal's structure and ground state.", "Its volume ends 6% smaller than in the measured structure from which it began, which is beyond the usual error.", "Learned potentials relaxed some other structures of this formula and put them higher, and DFT didn't calculate them, so one may still be lower."]}, "run_times": {"this_property": ["r²SCAN single point with band energies, 6 runs (12 atoms, 240 k-points, spin-polarised): from 11 s (bands at 69 k-points) to 19 s (bands at 289 k-points) on 16 vCPUs (AMD EPYC), summing to 93 s.", "r²SCAN single point with band energies (12 atoms, 240 k-points, bands at 2 k-points, spin-polarised): 12 s on 4 vCPUs (AMD EPYC).", "BoltzTraP2, band interpolation and Boltzmann transport (12 atoms, 33 bands, 832 irreducible k-points): 59 s on 4 vCPUs (Intel Xeon).", "Together these used 30 vCPU-minutes."]}}